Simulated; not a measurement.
{"formula": "BaSb", "space_group": "P-6m2", "property": "relaxed structure and formation energy", "method": {"name": "r²SCAN+rVV10", "program": "dft"}, "notes": ["A learned potential took the relaxation's first steps, and DFT finished it. No distortion of lower symmetry was looked for, except any that an order of spins or orbitals brings, so the crystal may be unstable against one.", "The values with spin–orbit coupling rest on a further run, with no atom moved. All the others leave it out.", "The hull is built from a list of measured and predicted phases of these elements, in the same method. Most of those were relaxed by a learned potential and then loosely by DFT, which in a few left the potential's cell as it was.", "A label such as Ba1 counts that element's sites, in the structure's order.", "The formation energy is relative to bcc Ba and rhombohedral Sb.", "With spin–orbit coupling a gap in r²SCAN+rVV10 is usually too narrow, so it needn't be nearer the real one than the gap without."], "caution": "Some of these results are doubtful; see the notes after them.", "values": {"formation_energy_eV_per_atom": -1.199, "energy_above_hull_meV_per_atom": 24, "cohesive_energy_eV_per_atom": 3.71, "band_gap_eV": 0.34, "gap_is_direct": false, "least_direct_gap_eV": 1.1, "density_g_per_cm3": 5.03, "volume_Å3_per_atom": 42.73, "magnetic_order": "none", "formation_energy_with_spin_orbit_eV_per_atom": -1.202, "band_gap_with_spin_orbit_eV": 0.19, "least_direct_gap_with_spin_orbit_eV": 0.99, "dimensions_of_bonding": 3, "is_polar": false, "nearest_neighbours_Å": {"Sb–Sb": 2.99, "Ba–Sb": 3.48}, "neighbours": {"Ba1": "6 Sb at 3.48 Å", "Ba2": "6 Sb at 3.64 Å", "Sb": "1 Sb at 2.99 Å and 6 Ba (3 at 3.48 and 3 at 3.64 Å)"}, "lowest_mixture_of_other_formulas": [{"formula": "Ba5Sb4", "space_group": "Cmce", "share_of_atoms": 0.562, "formation_energy_eV_per_atom": -1.316, "structure_is_from": "the Materials Project"}, {"formula": "Ba3Sb4", "space_group": "Fdd2", "share_of_atoms": 0.438, "formation_energy_eV_per_atom": -1.104, "structure_is_by_analogy": true}], "energy_above_that_mixture_meV_per_atom": 24}, "structure": {"cell": {"a": 5.434, "c": 6.685}, "sites": [["Ba", "1a", 0, 0, 0], ["Ba", "1d", "1/3", "2/3", 0.5], ["Sb", "2i", "2/3", "1/3", 0.2238]], "relaxed_in": "r²SCAN+rVV10", "before_relaxation": {"source": "a calculated one from the Alexandria database", "space_group": "P-6m2", "cell": {"a": 5.5, "c": 6.617}, "sites": [["Ba", "1a", 0, 0, 0], ["Ba", "1d", "1/3", "2/3", 0.5], ["Sb", "2i", "2/3", "1/3", 0.236]]}}, "notes_on_the_results": {"notes": ["With a gap as narrow as this crystal's, r²SCAN+rVV10 can put the wrong valley lowest, as it does in Ge.", "Another structure of this formula, one from OQMD in space group P-62m, lies 22 meV per atom below the crystal. That structure has a formation energy of −1.221 eV per atom and 42.9 Å³ per atom, and is listed with 12 atoms in its primitive cell. On its own mesh of k-points, that structure's gap is 0.4 eV in r²SCAN+rVV10 (a full calculation, which looks between those k-points, may find it up to 1 eV narrower, or closed).", "No moments survive from a start with parallel spins.", "The band gap is indirect, from Γ to A. The least direct gap lies at H.", "In r²SCAN+rVV10, a gap as narrow as this crystal's is often half the real one, or less."], "on_the_method": {"known_error": "On compounds with a large volume per atom in our tests, it missed measured formation enthalpies by 0.06 eV per atom and volumes by 1.7% on average. Its competing phases and elements may have used any of our builds. Put on one zero, their energies agreed within 0.13 meV per atom in nine of ten, but about one magnetic run in fifty ended in another state."}}, "run_times": {"relaxation_and_ground_state": ["The learned potential PET-MAD, first guess at the structure, which DFT may not use (4 atoms): 13 s on 4 vCPUs (AMD EPYC).", "r²SCAN+rVV10 single point, 2 runs (4 atoms, 100 k-points): 8 s and 9 s (spin-polarised) on 4 vCPUs (AMD EPYC).", "r²SCAN+rVV10 relaxation, 3 runs (4 atoms): from 8 s (135 k-points, 2 steps) to 23 s (294 k-points, 8 steps) on 4 vCPUs (AMD EPYC), summing to 42 s.", "r²SCAN+rVV10 single point with band energies, 2 runs (4 atoms, 180 k-points): 8 s (bands at 15 k-points) and 11 s (bands at 78 k-points) on 4 vCPUs (AMD EPYC).", "r²SCAN+rVV10+SOC single point with band energies (4 atoms, 100 k-points, bands at 10 k-points): 15 s on 4 vCPUs (AMD EPYC).", "r²SCAN+rVV10+SOC single point with band energies (4 atoms, 100 k-points, with a search for the band edges over many further k-points): 8 s on 16 vCPUs (AMD EPYC).", "Together these used 9.2 vCPU-minutes."]}}